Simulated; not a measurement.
{"formula": "Ti3O4", "space_group": "Fmm2", "property": "effective masses", "method": {"name": "r²SCAN+U without spin–orbit coupling or phonons, as the bare bands' conductivity masses, averaged over each edge's carriers at 300 K", "program": "The DFT code and BoltzTraP2 26.3.1"}, "notes": ["A carrier's mass is the harmonic mean over directions.", "The distance to the next band is the least at one k-point, among the states within 0.1 eV of the edge.", "The moments are held in their order, which a real crystal may have lost at 300 K. Another order, even of nearly the same energy, can halve or double a heavy mass.", "These masses can depend strongly on the U, and with the same U two codes differed by a quarter in one of our tests. Real carriers in such a crystal may hop as small polarons, which are left out.", "The remaining notes are on the crystal's structure and ground state.", "r²SCAN+U can choose the wrong magnetic order, or give one to a crystal that really has none.", "A U can give moments to a compound with one d electron that really has none, as it does the metal SrVO₃, and VO₂, whose ions really pair."], "caution": "Some of these results are doubtful; see the notes after them.", "values": {"electron_mass_mₑ": 0.66, "electron_masses_by_direction_mₑ": {"along c": 0.46, "along a": 0.79, "along b": 0.9}, "electron_density_of_states_mass_mₑ": 0.64, "effective_density_of_conduction_states_at_300_K_per_cm3": 1.3e+19, "distance_to_the_next_conduction_band_of_its_spin_eV": 0.23, "hole_mass_mₑ": 3.5, "hole_masses_by_direction_mₑ": {"along a": 1.3, "along c": 12, "along b": 42}, "hole_density_of_states_mass_mₑ": 6.8, "effective_density_of_valence_states_at_300_K_per_cm3": 4.5e+20, "distance_to_the_next_valence_band_of_its_spin_eV": 0.18}, "structure": {"cell": {"a": 6.15, "b": 8.242, "c": 5.792}, "sites": [["Ti", "4a", 0, 0, 0], ["Ti", "8b", 0.25, 0.25, 0.237], ["O", "8c", 0, 0.2489, 0.4883], ["O", "8d", 0.2483, 0, 0.7446]], "relaxed_in": "r²SCAN+U (U = 1.4 eV on Ti)", "starting_structure": "a calculated one from the Materials Project"}, "ground_state": {"method": "r²SCAN+U", "program": "dft", "energy_above_hull_meV_per_atom": 65, "magnetic_order": "antiferromagnetic"}, "notes_on_the_results": {"notes": ["The gap of these bands, 0.27 eV, is well under HSE06's, 0.73, but HSE06 can overstate the gaps of such compounds, so either may be the nearer.", "The real crystal may be a metal, without these band edges.", "The magnetic cell is twice as large as the crystal's primitive cell. That folds the bands, so the next band can be the same one, brought from another wavevector.", "The remaining notes are on the crystal's structure and ground state.", "The crystal's relaxation began in space group I4/mmm with 7 atoms in the primitive cell, and didn't keep that symmetry.", "The lowest calculated mixture of competing phases rests on the fitted energy of Ti, with which that metal's compounds are usually off by 0.1 eV for each of its atoms, and seldom by over 0.3. Alloys and other metal-rich compounds of Ti are left out in r²SCAN+U, and one of them might lower the mixture.", "Against the structure on which the magnetic orders were first compared, the lowest one's relaxation strains the crystal by up to 3.3% and shifts atoms by up to 0.05 Å."], "on_the_method": {"known_error": "We have no test on magnets or on bands as narrow as its holes', whose masses depend strongly on the functional and the U, and whose real carriers often hop as small polarons."}}, "run_times": {"this_property": ["r²SCAN+U single point with band energies, 6 runs (14 atoms, 300 k-points, spin-polarised): from 15 s (bands at 46 k-points) to 47 s (bands at 320 k-points) on 16 vCPUs (AMD EPYC), summing to 3.3 min.", "BoltzTraP2, band interpolation and Boltzmann transport (14 atoms, 10 bands, 637 irreducible k-points): 33 s on 4 vCPUs (AMD EPYC).", "Together these used 55 vCPU-minutes."]}}